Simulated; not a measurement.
{"formula": "BiScUO6", "space_group": "P-31c", "property": "relaxed structure and formation energy", "method": {"name": "r²SCAN", "program": "dft", "known_error": "On compounds of Pa to Cm in our tests, with or without rVV10, it missed over 50 measured formation enthalpies by 0.07 to 0.08 eV per atom and 147 volumes by 2.2% on average. Its competing phases and elements may have used any of our builds. Put on one zero, their energies agreed within 0.13 meV per atom in nine of ten, but about one magnetic run in fifty ended in another state."}, "notes": ["A learned potential took the relaxation's first steps, and DFT finished it. No distortion of lower symmetry was looked for, except any that an order of spins or orbitals brings, so the crystal may be unstable against one.", "The values with spin–orbit coupling rest on a further run, with no atom moved. All the others leave it out. With Pa to Cm we haven't tested the coupling's effect on the formation energy against measurement, and it can differ much between functionals and between programs.", "The hull is built from a list of measured and predicted phases of these elements, in the same method. Most of those were relaxed by a learned potential and then loosely by DFT, which in a few left the potential's cell as it was.", "In our tests the cohesive energies of 22 transition metals missed by 0.4 eV per atom on average, and a compound carries its elements' errors in proportion.", "In our tests the cohesive energies of Th to Cm missed by up to 1 eV per atom.", "Without spin–orbit coupling, which lowers free atoms of Tl, Pb, Bi and Po, the cohesive energy is too high.", "Our list of phases has no other structure of this formula, so none was compared.", "Uranium has no stable isotope, so this crystal is radioactive.", "Where empty 5f levels set the gap, that in r²SCAN can be far narrower than a hybrid functional's, and we haven't tested it against measurement.", "With spin–orbit coupling a gap in r²SCAN is usually too narrow, so it needn't be nearer the real one than the gap without."], "values": {"formation_energy_eV_per_atom": -2.867, "energy_above_hull_meV_per_atom": 57, "cohesive_energy_eV_per_atom": 6.07, "band_gap_eV": 1.75, "gap_is_direct": true, "least_direct_gap_eV": 1.75, "density_g_per_cm3": 7.5, "volume_Å3_per_atom": 14.47, "magnetic_order": "none", "formation_energy_with_spin_orbit_eV_per_atom": -2.837, "band_gap_with_spin_orbit_eV": 1.58, "least_direct_gap_with_spin_orbit_eV": 1.58, "dimensions_of_bonding": 3, "is_polar": false, "nearest_neighbours_Å": {"U–O": 2.08, "Sc–O": 2.11, "Bi–O": 2.4}, "neighbours": {"Bi": "6 O at 2.40 Å [BiO₆ octahedron]", "Sc": "6 O at 2.11 Å [ScO₆ octahedron, angles 79 to 96°]", "U": "6 O at 2.08 Å [UO₆ octahedron, angles 80 to 96°]", "O": "1 U at 2.08 Å, 1 Sc at 2.11 Å and 1 Bi at 2.40 Å"}, "shortest_distances_of_other_pairs_Å": {"Sc–U": 3.23}, "lowest_mixture_of_other_formulas": [{"formula": "Bi2UO6", "space_group": "Pca2_1", "share_of_atoms": 0.5, "formation_energy_eV_per_atom": -2.228, "structure_is_by_analogy": true}, {"formula": "Sc2UO6", "space_group": "P4_2/mnm", "share_of_atoms": 0.5, "formation_energy_eV_per_atom": -3.62, "structure_is_from": "Alexandria"}], "energy_above_that_mixture_meV_per_atom": 57}, "structure": {"cell": {"a": 5.587, "c": 9.634}, "sites": [["Bi", "2b", 0, 0, 0], ["Sc", "2c", "1/3", "2/3", 0.25], ["U", "2d", "2/3", "1/3", 0.25], ["O", "12i", 0.0039, 0.3583, 0.6384]], "relaxed_in": "r²SCAN", "before_relaxation": {"source": "a calculated one from the Alexandria database", "space_group": "P-31c", "cell": {"a": 5.621, "c": 9.744}, "sites": [["Bi", "2b", 0, 0, 0], ["Sc", "2c", "1/3", "2/3", 0.25], ["U", "2d", "2/3", "1/3", 0.25], ["O", "12i", 0.0047, 0.3585, 0.6387]]}}, "notes_on_the_results": {"notes": ["Through its 6 O, Bi shares corners with 6 Sc and 6 U. Through its 6 O, Sc shares edges with 3 U, and corners with 6 Bi. Through its 6 O, U shares edges with 3 Sc, and corners with 6 Bi.", "The formation energy is relative to rhombohedral Bi, hcp Sc (ferromagnetic in r²SCAN, unlike the real metal; the moments lower that metal by about 40 meV per Sc atom), α-U and O₂ molecules.", "No moments survive from a start with parallel spins.", "The band gap is direct, at Γ."]}, "run_times": {"relaxation_and_ground_state": ["The learned potential PET-OMat, first guess at the structure, which DFT may not use (18 atoms): 8 s on 4 vCPUs (AMD EPYC).", "r²SCAN single point, 3 runs (18 atoms): from 14 s (32 k-points) to 31 s (196 k-points) on 4 vCPUs (Intel Xeon), summing to 62 s.", "r²SCAN relaxation (18 atoms, 48 k-points, 5 steps): 56 s on 4 vCPUs (Intel Xeon).", "r²SCAN single point with band energies (18 atoms, 48 k-points, bands at 51 k-points): 10 s on 16 vCPUs (Intel Xeon).", "r²SCAN single point with band energies (18 atoms, 48 k-points, bands at 3 k-points): 15 s on 4 vCPUs (Intel Xeon).", "r²SCAN+SOC single point with band energies, 2 runs (18 atoms, 32 k-points): 9 s (with a search for the band edges over many further k-points) and 11 s (bands at 8 k-points) on 16 vCPUs (Intel Xeon).", "Together these used 17 vCPU-minutes."]}}